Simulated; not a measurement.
{"step": "Rh(CH3CH(CH2)CH3)F5* → RhF5* + CH3CH(CH2)CH3*", "abbreviations": {"CH3CH(CH2)CH3": "isobutyl, C4H9"}, "face": "RhAl(110)", "about": "Part of a network of reactions for the thermal atomic layer deposition of RhAl on itself. The slab was cut from the crystal at rev-vdW-DF2's lattice (a = 2.990 Å), and is 6.4 Å thick, with its lowest 50% of atoms held and Al and Rh outermost. In rev-vdW-DF2 it had the lowest surface energy of 8 endings of 5 low-index faces that aren't polar, each in its smallest cell, at chemical potentials midway between those of the film's equilibria with its two neighbouring solids. In rev-vdW-DF2's tests of this slab with Cl, CO and an adatom, a finer k-mesh than the energies' moved an energy of adsorption by up to 0.04 eV (2.3%), a wider cell (where the site was the same) by 0.009 eV (0.5%), and more held layers by 0.06 eV (3.7%), where the percentages are of those energies' mean size.", "method": "Plane-wave PAW DFT in our DFT code. rev-vdW-DF2 made the structures and vibrations, from starts that learned potentials proposed, and r²SCAN+rVV10, optB88-vdW and RPBE are single points on those structures. optB88-vdW is close kin to rev-vdW-DF2, so their agreement shows little, and RPBE has no dispersion, so it binds large fragments too weakly. A star marks what is adsorbed. Each fragment is alone in its cell on a clean face, where a film that grows is crowded and rough. Energies are electronic, with no zero-point energy unless they say so. The slab is Al56Rh56, with its lowest 56 atoms held, in a cell of 1.77 nm² by 27.5 Å, with a dipole correction. Its k-mesh is 2×2 shifted for structures and 2×2 shifted for energies, which are extrapolated from a Gaussian smearing of 0.2 eV. Each energy had a search for lower electronic states. rev-vdW-DF2's also tested for a magnet, and the other methods have spin only where it found one. Wavenumbers are with the slab held still, so by the reduced mass the stretch of a bond to one of its atoms is too low, by up to about half where that atom is much the lighter. Reactants and products are each at their lowest found, and apart, from runs that aren't among those timed here. Atoms count as bonded within 1.22 times the sum of their covalent radii plus 0.1 Å, and hollows of different stacking aren't told apart.", "search": "The learned potential PET-MAD began 36 scans and 80 guesses with the bonds half made, and refined the lowest, which it also tried at 24 other places. Another learned potential climbed from 32 copies of the lowest tops. DFT tried 4 of the lowest paths, and a lower one may exist. Moves between sites and conformers are taken to be faster than the step. One calculator jumped between all these structures, which is the likely cause of any warning on its trajectory's energy.", "known_errors": ["Against 15 barriers of small molecules on Ru, Rh, Ir and NiAl, derived from measurements (three are those of functionals that match molecular beams, one of them RPBE), the mean absolute error was 0.41 eV (46% of the mean size) in rev-vdW-DF2, 0.50 (55%) in r²SCAN+rVV10, 0.35 (39%) in optB88-vdW and 0.16 (18%) in RPBE. On average rev-vdW-DF2 put the 7 from the gas 0.56 eV (77%) too low, the 5 splittings on the surface 0.29 eV (31%) too low and the 3 recombinations 0.28 eV (22%) too high. In rev-vdW-DF2, 29 differences between them of over 0.2 eV (0.87 on average) were 58% off, and 86% had the right sign. So rev-vdW-DF2 missed our pass mark (0.2 eV and 25%, with differences under 50% off and 85% right in sign). RPBE met it. Trends between faces are barely tested. No measured case had a halogen, a precursor or a large ligand, or was on Mo or a silicide.", "In all 26 whole reactions that were checked against tabulated enthalpies (of metal halides, carbonyls and RuO₄), all four methods put the way from the gaseous precursor to the film too far uphill, by a mean 1.6 to 1.9 eV a molecule (47% to 57% of the mean size). Their spread doesn't show this error, and how it's shared among the steps is unknown.", "A random 162 steps were searched again on PET-MAD alone, about three times as hard and from another seed. In rev-vdW-DF2 its top was over 0.1 eV lower (about 14% of a typical barrier) in 24, and that much higher in 11. Only 10 of the lower ones were converged saddles that lead to the products, and those were at most 0.5 eV lower.", "As a test of the program alone, VASP made r²SCAN+rVV10 single points on the same structures for 1099 steps of smaller fragments without spin. Its barriers differed from our DFT code's by a mean 0.004 eV (0.6% of their mean size), and by at most 0.03."], "outcome": "On the lowest proposed path DFT couldn't converge this step's saddle, so the barrier is only an estimate, which may be too high or too low. The top is no stationary point: DFT relaxed it with its reacting coordinates held where PET-MAD's path was highest, and with springs on any other bond within the adsorbate that was about to part. ", "in_rev-vdW-DF2": {"apart": {"RhF5*": "Rh to 1 Rh; F to 1 Al (×4)", "CH3CH(CH2)CH3*": "C to 1 Rh"}, "at_the_top": {"bonds_to_the_slab_Å": {"Rh1–Rh(s)": [2.9], "C2–Al(s)": [2.1], "F15–Al(s)": [1.77], "F16–Al(s)": [1.77], "F17–Al(s)": [1.77]}, "own_bonds_Å": {"Rh1–H3": 1.77, "C2–H3": 1.15, "C2–C5": 1.52, "C5–C7": 1.53, "C5–C11": 1.54, "Rh1–F15": 2.25, "Rh1–F16": 2.27, "Rh1–F17": 2.27, "Rh1–F18": 1.89, "Rh1–F19": 1.89}, "bader_charge_e": -2.63, "bader_charges_e": {"Rh1": 1.25, "C2": -0.54, "C5": 0.08, "C7": 0.01, "C11": 0.02, "F15": -0.82, "F16": -0.83, "F17": -0.82, "F18": -0.53, "F19": -0.52}, "work_function_eV": {"clean": 5.02, "with_it": 5.7}, "d_band_centre_of_the_bonded_atoms_when_clean_eV": -1.62, "moment_of_the_cell_μB": 0.23, "largest_move_of_a_slab_atom_Å": 0.32, "wavenumbers_cm-1": "77i 43 53 57 68 84 103 112 114 129 138 150 162 185 195 208 217 220 247 255 288 392 427 433 471 482 487 526 569 587 782 847 876 926 947 977 1066 1129 1171 1240 1275 1304 1336 1340 1366 1424 1443 1446 2461 2565 2864 2943 2969 2984 3012 3019 3024", "structure_Å": "Rh1 0.00 0.00 2.61; C2 -0.29 -2.66 2.25; H3 0.35 -1.71 2.32; H4 -1.34 -2.47 2.51; C5 0.39 -3.66 3.19; H6 -0.03 -4.66 2.94; C7 1.90 -3.69 2.98; H8 2.36 -2.72 3.23; H9 2.39 -4.48 3.56; H10 2.14 -3.90 1.89; C11 0.06 -3.35 4.66; H12 0.54 -4.08 5.32; H13 0.43 -2.35 4.93; H14 -1.02 -3.38 4.84; F15 -0.01 2.18 2.08; F16 1.98 -0.52 1.61; F17 -2.07 -0.03 1.68; F18 1.41 0.16 3.86; F19 -1.29 0.23 3.97; Rh(s) -0.09 -0.21 -0.28; Al(s) -0.10 -2.86 0.17; Al(s) -0.10 2.37 0.32; Al(s) 2.38 -1.16 0.01; Al(s) -2.55 0.65 0.11"}}, "notes": ["Rh(CH3CH(CH2)CH3)F5* has no energy, as it relaxed to Rh(CH3CH(CH2)CH3)F3* + 2 F*.", "Whatever has over nine atoms other than H is in a wider cell than the rest. Each energy is taken against its own cell's clean slab."], "run_times": ["a search for a fragment's poses with the learned potential PET-MAD (131 atoms): 1,207 s on 16 vCPUs (AMD EPYC).", "a search for a step's saddles with the learned potential PET-MAD (131 atoms): 4,230 s on 16 vCPUs (AMD EPYC).", "rev-vdW-DF2 search for a saddle and its ends in our DFT code, with the learned potential PET-MAD choosing the steps (131 atoms): 16,182 s on 16 vCPUs (Intel Xeon).", "rev-vdW-DF2 relaxation of a slab in our DFT code (112 atoms): 67 s on 16 vCPUs (AMD EPYC).", "rev-vdW-DF2 single point on a slab in our DFT code, with a search for lower electronic states, 3 runs (112 to 131 atoms): 45 to 1,247 s each on 16 vCPUs (AMD EPYC, Intel Xeon).", "r²SCAN+rVV10 single point on a slab in our DFT code, with a search for lower electronic states, 2 runs (112 to 131 atoms): 139 to 1,390 s each on 16 vCPUs (AMD EPYC, Intel Xeon).", "optB88-vdW single point on a slab in our DFT code, with a search for lower electronic states, 2 runs (112 to 131 atoms): 38 to 615 s each on 16 vCPUs (AMD EPYC).", "RPBE single point on a slab in our DFT code, with a search for lower electronic states, 2 runs (112 to 131 atoms): 48 to 422 s each on 16 vCPUs (AMD EPYC).", "searches for saddles and their ends with a learned potential, and not DFT (131 atoms): 32 s on one shared H100.", "rev-vdW-DF2 force constants of an adsorbate by finite differences in our DFT code, 4 runs (131 atoms): 1,531 to 2,364 s each on 16 vCPUs (AMD EPYC, Intel Xeon)."]}